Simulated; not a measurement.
{"formula": "CdZn4S5", "space_group": "P3m1", "property": "point defect", "of": {"defect": "Cd on Zn's site", "site": ["Zn", "1b", "1/3", "2/3", 0.1027]}, "method": {"name": "HSE06 supercell at one k-point, with the atoms held where r²SCAN left them after a search in PBEsol, and corrected for its size", "program": "VASP 6.6.1, with our DFT code for the band gap and the permittivities, and pydefect 0.10.1 for the correction"}, "notes": ["VASP then ran HSE06 on one of the defect's structures and on the perfect cell, with the atoms held. Those are the states that were stable in r²SCAN or might become so, and the hybrid hasn't tested any other charge. The valence-band top is the perfect cell's highest level, moved by r²SCAN's step from its k-point to the true top, and the gap of 2.6 eV is HSE06's by our DFT code.", "An electron that might trap itself beside it wasn't sought. Only the nearest neighbours are listed, so longer bonds may be left out.", "The remaining notes are on the crystal's structure and ground state.", "The gap in r²SCAN is typically 20 to 30% too narrow, by our tests."], "caution": "Some of these results are doubtful; see the notes after them.", "values": {"host_band_gap_eV": 2.56, "stable_charges": [0], "transition_levels": []}, "structure": {"cell": {"a": 3.864, "c": 31.972}, "sites": [["Cd", "1a", 0, 0, 0], ["Cd", "1a", 0, 0, 0.2094], ["Zn", "1a", 0, 0, 0.4092], ["Zn", "1a", 0, 0, 0.6029], ["Zn", "1a", 0, 0, 0.7966], ["Zn", "1b", "1/3", "2/3", 0.1027], ["Zn", "1b", "1/3", "2/3", 0.3123], ["Zn", "1b", "1/3", "2/3", 0.506], ["Zn", "1b", "1/3", "2/3", 0.6998], ["Zn", "1b", "1/3", "2/3", 0.8932], ["S", "1a", 0, 0, 0.0791], ["S", "1a", 0, 0, 0.2885], ["S", "1a", 0, 0, 0.4822], ["S", "1a", 0, 0, 0.676], ["S", "1a", 0, 0, 0.8697], ["S", "1b", "1/3", "2/3", 0.1754], ["S", "1b", "1/3", "2/3", 0.3854], ["S", "1b", "1/3", "2/3", 0.5791], ["S", "1b", "1/3", "2/3", 0.7728], ["S", "1b", "1/3", "2/3", 0.9659]], "relaxed_in": "r²SCAN", "starting_structure": "a calculated one from the Materials Project"}, "ground_state": {"method": "r²SCAN", "program": "our DFT code", "energy_above_hull_meV_per_atom": 23, "magnetic_order": "none"}, "notes_on_the_results": {"notes": ["Charges from +2 to −2 were calculated, in a supercell of 180 atoms whose images lie 11.6 Å apart. There, at one mean-value k-point, away from Γ, VASP relaxed 19 defect structures with PBEsol, and then, with r²SCAN, the best at each charge that the defect held. A relaxation stops, often at its first step in the second functional, once it is predicted to gain under 4 meV more in the first or 8 meV in the second, and that gain is counted. One that runs out of steps may have up to 50 meV left. The size correction (after Kumagai and Oba) uses a static permittivity of 8.5 to 8.8 by axis. Of three sites it is on the one that is lowest at a charge of 0, by 0.02 and 0.02 eV in PBEsol. Its other charges were started only there, and on another site its levels may differ. Of the eight sites that Zn has, only three were calculated.", "The defect is neutral at every Fermi level, with no level found in the gap. No positive state was found to be stable in the gap. No negative state was found to be stable in the gap.", "Counting from the valence-band top, the study from r²SCAN's energies, in the same gap, has no level in the gap.", "At a charge of 0, it has 4 S at 2.50 to 2.52 Å, where Zn had 4 S at 2.32 to 2.36 Å.", "HSE06 often makes so wide a gap too narrow, by a few tenths of an eV or, in the widest, by over 2 eV, so levels may lie further from one edge or both than is given, and one just inside the true gap may be missed."], "on_the_method": {"known_error": "This sort of defect wasn't checked systematically, but donors' levels deeper than 0.1 eV were 0.3 eV from measured ones on average, and anion vacancies' 0.5 eV."}}, "run_times": {"this_property": ["Our DFT code, r²SCAN single point (20 atoms, 36 k-points): 11 s on 4 vCPUs (Intel Xeon 6975P-C).", "Our DFT code, HSE06 single point (20 atoms, 36 k-points): 73 s on 16 vCPUs (AMD EPYC).", "Our DFT code, r²SCAN single point with band energies (20 atoms, 64 k-points, bands at 4 k-points): 19 s on 4 vCPUs (AMD EPYC).", "Our DFT code, r²SCAN DFPT Γ-point phonons, permittivity and Born charges with their ground state (20 atoms, 49 k-points, further k-points of its own for the field's response): 2.2 min on 16 vCPUs (AMD EPYC).", "pydefect, finite-size charge corrections, 15 runs: 3 to 5 s each on 4 vCPUs, summing to 52 s.", "Its runs, timed or not, include those on the perfect crystal, and the semilocal search for the defect's structures."]}}